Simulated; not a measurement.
{"what": "the Si 2p and O 1s XPS lines at a defect", "defect": "a dangling bond on Si, backed by three Si (a centre of the Pb family)", "place": "1.3 Å into the Si from interface 2, Si(001) under SiO₂", "stack": "SiO₂ on Si(001) (model 2)", "series": ["XPS lines: the dangling bonds of one stack, in a stack of SiO₂ on Si(001) (model 2)"], "model": "The clean cell has 257 atoms and is 12.2 × 12.2 Å in the plane. It repeats 18 Å of Si and 12 Å of amorphous SiO₂, with no vacuum. In the plane the Si has r²SCAN's lattice constant (a = 5.444 Å). The film is one small, fully bonded network of about 2.2 g/cm³, which stands in for the glass. The channel's atoms with one, two and three bonds to O number 5, 4 and 3 at interface 1, and 3, 4 and 5 at interface 2. The cell is one of 48 networks that were annealed by switching bonds under a model of springs, with six H atoms on chosen sorts of site. The learned potential PET-MAD relaxed the lowest, and r²SCAN chose among eight for a low energy, a clean gap, a small field in the channel and a usual density. The cell was aged until 47 anneals and pushes with PET-MAD proposed nothing that r²SCAN put 0.01 eV lower. r²SCAN then relaxed its atoms and its period. A real interface has many local structures, and this is only one.", "method": "XPS binding energies by ΔSCF in VASP 6.6.1, with plane waves to 420 eV and PAW potentials, in the screened hybrid HSE06, the meta-GGA r²SCAN and the GGA PBEsol, each self-consistent. A binding energy is the total energy with one core electron taken from one atom, less the ground state's, with the atoms held. The valence electrons relax about the hole. The hole is spherical and has no spin, and the other core electrons are frozen, so there are no multiplets, spin–orbit splittings, satellites or widths. The structures were relaxed beforehand in our DFT code's HSE06. The runs have the one k-point (¼, ¼, ¼). The electron leaves the cell, and the hole's periodic images are removed by this study's own solution of Komsa and Pasquarello's model, with the layers' calculated optical permittivities. That leaves a lone hole at its nearest interface, with the thick layer on each side going on for ever, and with any layer of under 8.5 Å between them as it is. No layer has free carriers. The defect has the lowest form that a search found near its site, from starts that were built by rule or proposed by learned potentials. It's named as it was built, and its bonds show what it became. Only a few of the added and near atoms have a hole. Most near ones were picked for a bond to an added atom or for the largest change of their potential in our DFT code, so they aren't typical. Each charge has the spin that a search for lower electronic states found in our DFT code, and keeps it with the hole. Of the charges that stayed at the defect, those given are up to three that HSE06 has lowest as the Fermi level crosses the gap of Si, with the one at its top, and the neutral one of a bare O vacancy. None under −4 was tried, and those over +4 only for some impurities and added protons. The defect's own images are removed by that model too, with static permittivities, and its cell is lined up with the clean stack at the far atoms. The PAW files are H, O and Si_GW. VASP's warning from BRMIX comes once, as a charged cell's run starts from neutral atoms' densities, and is harmless there. Where mixing didn't settle, a run went on by direct minimisation, and any error from FEXCP is that first try's.", "known_errors": "Against measurements, this study's HSE06 values (r²SCAN's at metals) were off on average by 0.32 eV (28.4%) in 55 shifts of atoms at interfaces or defects (with the right sign in 50 of the 51 of 0.3 eV or more), 0.33 eV (12.1%) in 16 shifts between layers (with the right sign in 16 of the 16 of 0.3 eV or more) and 0.42 eV (42% of a typical shift of 1 eV) in 38 lines counted from another element's or from a metal's Fermi level. Our marks are 25% with nine right signs in ten for each of the first two groups, and 0.5 eV for the third. By those, the first misses. Without GeO₂'s values, whose miss led us to change Ge's PAW file, the first group was 0.29 eV (26.6%) off, and the first misses. 49 more measured values have no calculated one. A measured peak's assignment to a bonding is itself often inferred, and some were measured on another shell, as Ga's and Ge's 3d. Of the shifts in the first two groups, Si's 36 were 0.20 eV (10.8%) off; O's 12 were 0.50 eV (32.1%) off. As a test of the frozen core, HSE06's shifts between gas molecules were set against all-electron ΔSCF in PySCF: Si 2p was, on average over 5 shifts, 0.26 eV (12%) too large; O 1s was, on average over 15 shifts, 0.02 eV (1%) off. In r²SCAN, a cell of twice the area moved six shifts in three clean stacks by up to 0.04 eV (4% of a shift of 1 eV), and a 4 × 4 mesh of k-points by up to 0.01. A shift between two layers includes this model's interface dipole. Its error can only be judged from the band offsets, which have the functional's own error too. In our DFT code's HSE06 its barrier for holes from Si into amorphous SiO₂, as a mean over its interfaces, is 0.73 eV (16%) under the median of 4 laboratories' measurements. Over this study's defects the size checks average 0.02, 0.03 and 0.07 eV at charges 0, ±1 and ±2 (about 9, 3 and 6% of the initial-state changes), though far-reaching forms have none. At ±3 and ±4, where few have one, the correction for the defect's images averages 0.4 eV (25%). No higher charge has one, so those are the least sure. ", "notes": ["An unpaired electron splits the lines of the atoms that it lies on, and the values are of the mean.", "No value is given where it wasn't run, as r²SCAN's hole had drawn electrons into an empty level. That is so in HSE06 for Si4 in charge 0.", "No value is given where the hole pulls an empty level under the filled ones, and draws electrons into it, which sudden photoemission need not do. That is so in r²SCAN and PBEsol for Si4 in charge 0."], "conventions": "A shift is positive where the binding energy is higher, and counts from a layer's mean line in the clean stack: Si 2p from that of the Si and O 1s from that of the amorphous SiO₂. A mean line is that of the layer's regular inner atoms, with their mean initial state and the mean screening of up to three of them. A shift's initial-state part is that of the core's Kohn–Sham level in the ground state, and its final-state part is the rest, which comes from how the hole is screened. Each binding energy is calculated as a difference from the same line in a gas, and put on an absolute scale by the measured Si 2p at 107.3 eV in SiH₄ (as given in Ozaki, arXiv:1607.05544, 2016) and O 1s at 539.9 eV in H₂O (as given in Huang, J. Chem. Theory Comput., 20, 7990, 2024). A shift uses no measured value. The valence edge of Si is its bulk's, at the layer's middle in the clean stack, in each functional's own bands, and a crystal's includes spin–orbit coupling. Its distance from this cell's last filled level is our DFT code's, with r²SCAN's for PBEsol. A measurement from the Fermi level is higher by that level's height over the edge. An IAO charge is an atom's charge in our DFT code's intrinsic atomic orbitals, in HSE06, without the hole. Atoms keep their numbers in the clean stack. A depth counts from the plane that divides two layers, which an interface's own atoms can lie on either side of. Both interfaces are Si(001) under SiO₂. Added atoms follow the last. A change is an atom's binding energy with the defect, less its own in the clean stack. Places in Å count from the defect's centre, with z across the layers. A size check is what a cell of twice the area, relaxed again, would add to a line's initial-state part, going by the potential at that atom in our DFT code's HSE06. The values don't include it.", "mean_lines_of_the_clean_stack": [{"line": "Si 2p", "layer": "Si", "inner_atoms": 90, "of_which_a_hole_counts_in_the_mean": 1, "shift_eV": "the zero", "Si 2p binding energy from the valence edge of Si, eV": {"HSE06": 99.14, "r²SCAN": 99.29, "PBEsol": 99.61}, "standard_deviation_of_their_initial_state_shifts_in_PBEsol_eV": 0.09, "slope_of_the_layer's_initial_state_shifts_along_z_in_PBEsol_eV_per_nm": -0.01, "part of the line that is screening by the other layers, in the continuum model, eV": 0.02}, {"line": "Si 2p", "layer": "amorphous SiO₂", "inner_atoms": 15, "of_which_a_hole_counts_in_the_mean": 3, "shift_eV": {"HSE06": 4.08, "r²SCAN": 4.19, "PBEsol": 3.8}, "Si 2p binding energy from the valence edge of Si, eV": {"HSE06": 103.22, "r²SCAN": 103.48, "PBEsol": 103.42}, "standard_deviation_of_their_initial_state_shifts_in_PBEsol_eV": 0.16, "slope_of_the_layer's_initial_state_shifts_along_z_in_PBEsol_eV_per_nm": 0.08, "part of the line that is screening by the other layers, in the continuum model, eV": -0.25}, {"line": "O 1s", "layer": "amorphous SiO₂", "inner_atoms": 32, "of_which_a_hole_counts_in_the_mean": 3, "shift_eV": "the zero", "O 1s binding energy from the valence edge of Si, eV": {"HSE06": 532.24, "r²SCAN": 532.57, "PBEsol": 532.74}, "standard_deviation_of_their_initial_state_shifts_in_PBEsol_eV": 0.11, "slope_of_the_layer's_initial_state_shifts_along_z_in_PBEsol_eV_per_nm": 0.08, "part of the line that is screening by the other layers, in the continuum model, eV": -0.23}], "the_same_atoms_in_the_clean_stack": [{"atom": "Si4", "place": "1.2 Å into the Si from interface 2", "bonds_angstrom": {"H136": 1.486, "Si135": 2.272, "Si15": 2.31, "Si17": 2.326}, "iao_charge": 0.0, "Si 2p shift, eV": {"HSE06": -0.01, "r²SCAN": 0.0, "PBEsol": -0.05}, "parts_of_PBEsol's_shift_eV": {"initial_state": -0.42, "final_state": 0.37}}, {"atom": "O242", "place": "1.6 Å into the amorphous SiO₂ from interface 2", "bonds_angstrom": {"Si135": 1.621, "Si165": 1.634}, "bond_angles_degrees": [140], "iao_charge": -0.9, "O 1s shift, eV": {"HSE06": -0.64, "r²SCAN": -0.64, "PBEsol": -0.65}, "parts_of_PBEsol's_shift_eV": {"initial_state": 0.22, "final_state": -0.87}}], "with_the_defect": [{"charge": "0", "net_spin_moment_mu_B": 1, "hirshfeld_spins_in_dft's_HSE06": {"Si4": 0.57}, "Fermi levels at which our DFT code's HSE06 has it lowest of the charges that stayed at the defect, in eV over the valence edge of Si where that layer comes nearest, in a gap of 1.13 eV": [0.0, 0.72], "place": "1.3 Å into the Si from interface 2", "atoms_with_a_hole": [{"atom": "Si4", "which": "0.0 Å from the defect's centre", "place": "1.3 Å into the Si from interface 2", "bonds_angstrom": {"Si135": 2.275, "Si15": 2.294, "Si17": 2.304}, "bond_angles_degrees": [101, 120, 120], "iao_charge": -0.11, "size_check_eV": 0.0}, {"atom": "O242", "which": "3.3 Å from the defect's centre", "place": "1.6 Å into the amorphous SiO₂ from interface 2", "bonds_angstrom": {"Si135": 1.619, "Si165": 1.634}, "bond_angles_degrees": [139], "iao_charge": -0.9, "O 1s shift, eV": {"HSE06": -0.66, "r²SCAN": -0.66, "PBEsol": -0.69}, "parts_of_PBEsol's_shift_eV": {"initial_state": 0.21, "final_state": -0.9}, "change_eV": {"HSE06": -0.02, "r²SCAN": -0.02, "PBEsol": -0.03}, "parts_of_PBEsol's_change_eV": {"initial_state": -0.01, "final_state": -0.02}, "size_check_eV": 0.0}], "near_atoms_angstrom": {"Si4": [0.0, 0.0, 0.0], "Si135": [0.79, -0.06, -2.13], "Si15": [-0.2, 2.0, 1.1], "Si17": [1.22, -1.71, 0.95], "O195": [2.39, 0.07, -1.93], "O242": [0.41, -1.44, -2.9], "O188": [0.36, 1.19, -3.07], "Si24": [-1.98, 1.24, 2.41], "Si23": [-0.57, -2.44, 2.36], "Si151": [-0.84, 3.49, -0.6], "O181": [-2.84, -2.47, -0.11], "O229": [0.44, 3.42, -1.59], "Si26": [1.8, 2.51, 2.28], "Si173": [2.09, -3.18, -0.73], "Si33": [-1.26, -0.59, 3.7], "Si13": [-3.8, 0.58, 1.02], "Si28": [3.0, -1.1, 2.38]}, "PBEsol's initial-state changes of the near atoms' lines, with no hole, eV": {"Si4 2p": 0.28, "Si135 2p": 0.07, "Si15 2p": 0.04, "Si17 2p": 0.01, "O195 1s": -0.01, "O242 1s": -0.01, "O188 1s": 0.02, "Si24 2p": 0.02, "Si23 2p": 0.0, "Si151 2p": 0.01, "O181 1s": 0.0, "O229 1s": -0.01, "Si26 2p": 0.0, "Si173 2p": 0.01, "Si33 2p": 0.0, "Si13 2p": 0.0, "Si28 2p": 0.0}}, {"charge": "−1", "net_spin_moment_mu_B": 0, "Fermi levels at which our DFT code's HSE06 has it lowest of the charges that stayed at the defect, in eV over the valence edge of Si where that layer comes nearest, in a gap of 1.13 eV": [0.72, 1.13], "place": "1.2 Å into the Si from interface 2", "atoms_with_a_hole": [{"atom": "Si4", "which": "0.0 Å from the defect's centre", "place": "1.2 Å into the Si from interface 2", "bonds_angstrom": {"Si135": 2.279, "Si15": 2.329, "Si17": 2.345}, "bond_angles_degrees": [91, 106, 107], "iao_charge": -0.39, "Si 2p shift, eV": {"HSE06": -1.53, "r²SCAN": -1.5, "PBEsol": -1.31}, "parts_of_PBEsol's_shift_eV": {"initial_state": -1.35, "final_state": 0.04}, "change_eV": {"HSE06": -1.52, "r²SCAN": -1.5, "PBEsol": -1.27}, "parts_of_PBEsol's_change_eV": {"initial_state": -0.93, "final_state": -0.34}, "size_check_eV": -0.01}, {"atom": "O242", "which": "3.2 Å from the defect's centre", "place": "1.6 Å into the amorphous SiO₂ from interface 2", "bonds_angstrom": {"Si165": 1.624, "Si135": 1.643}, "bond_angles_degrees": [139], "iao_charge": -0.91, "O 1s shift, eV": {"HSE06": -1.41, "r²SCAN": -1.38, "PBEsol": -1.32}, "parts_of_PBEsol's_shift_eV": {"initial_state": -0.38, "final_state": -0.94}, "change_eV": {"HSE06": -0.76, "r²SCAN": -0.74, "PBEsol": -0.67}, "parts_of_PBEsol's_change_eV": {"initial_state": -0.61, "final_state": -0.06}, "size_check_eV": 0.0}], "near_atoms_angstrom": {"Si4": [0.0, 0.0, 0.0], "Si135": [1.2, 0.11, -1.93], "Si15": [0.26, 2.04, 1.1], "Si17": [1.57, -1.45, 0.96], "O242": [0.95, -1.25, -2.82], "Si24": [-1.52, 1.42, 2.47], "Si23": [-0.14, -2.28, 2.4], "O195": [2.82, 0.28, -1.73], "O188": [0.82, 1.36, -2.94], "O181": [-2.49, -2.39, -0.05], "Si13": [-3.33, 0.73, 1.1], "Si151": [-0.4, 3.62, -0.5], "Si8": [-3.55, -1.19, -0.36], "Si33": [-0.84, -0.44, 3.75], "O205": [-1.73, 3.2, -1.34], "O199": [-3.32, -0.81, -1.93], "Si173": [2.5, -3.01, -0.62]}, "PBEsol's initial-state changes of the near atoms' lines, with no hole, eV": {"Si4 2p": -0.93, "Si135 2p": -0.57, "Si15 2p": -0.52, "Si17 2p": -0.46, "O242 1s": -0.61, "Si24 2p": -0.43, "Si23 2p": -0.4, "O195 1s": -0.53, "O188 1s": -0.58, "O181 1s": -0.35, "Si13 2p": -0.28, "Si151 2p": -0.4, "Si8 2p": -0.31, "Si33 2p": -0.32, "O205 1s": -0.36, "O199 1s": -0.29, "Si173 2p": -0.38}}], "agreement_of_the_functionals_on_the_changes": {"margin": 0.1, "all methods": {"on_each_atom's_sign": {"agree": 2, "disagree": 0, "too_close_to_tell": 1}, "on_each_pair's_order": {"agree": 3, "disagree": 0}}, "r²SCAN against HSE06": {"on_each_atom's_sign": {"agree": 2, "disagree": 0, "too_close_to_tell": 1}, "on_each_pair's_order": {"agree": 3, "disagree": 0}, "mean_difference": 0.0133, "mean_absolute_difference_as_percent_of_the_mean_size": 1.7, "mean_absolute_difference_in_changes_between_atoms_as_percent_of_their_mean_size": 1.3}, "PBEsol against HSE06": {"on_each_atom's_sign": {"agree": 2, "disagree": 0, "too_close_to_tell": 1}, "on_each_pair's_order": {"agree": 3, "disagree": 0}, "mean_difference": 0.11, "mean_absolute_difference_as_percent_of_the_mean_size": 15.2, "mean_absolute_difference_in_changes_between_atoms_as_percent_of_their_mean_size": 17.3}}, "median minutes for one hole on 32 CPUs, with each functional starting from the last one's orbitals": {"PBEsol": 4.5, "r²SCAN": 5.7, "HSE06": 21.0}, "run_times": ["single points of the ground state in VASP, in PBEsol, then r²SCAN, then HSE06, 3 runs (256 to 257 atoms): 2,164 to 4,477 s each on 32 vCPUs (AMD EPYC).", "single points with a core hole in VASP, in PBEsol, then r²SCAN, then HSE06, 12 runs (256 to 257 atoms): 1,223 to 3,349 s each on 32 vCPUs (AMD EPYC, Intel Xeon).", "single points with a core hole in VASP, in PBEsol, then r²SCAN (256 atoms): 991 s on 32 vCPUs (AMD EPYC)."]}